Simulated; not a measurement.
{"formula": "LaTa3O9", "space_group": "C2/m", "property": "point defect", "of": {"defect": "W on Ta's site", "site": ["Ta", "4i", 0.2473, 0, 0.734]}, "method": {"name": "r²SCAN supercell at one k-point, searched from several starting structures in PBEsol, relaxed in VASP, given its energies by single points in our DFT code, corrected for its size, and set against HSE06's band edges", "program": "VASP 6.6.1 for the supercells' structures, with our DFT code for their energies, our DFT code for the band edges and the permittivity, our DFT code for the search for higher spins, and pydefect 0.10.1 for the correction", "known_error": "Twenty donors' levels were 0.15 eV from measured ones on average, but the seven deeper than 0.1 eV were 0.4 off and the worst 1.4; formation energies were 0.5 eV off for Schottky and Frenkel pairs, nearly all in halides, and a like calculation of neutral oxygen vacancies was 0.8 eV off. All those tests but the oxygen vacancies' had VASP's energies for the supercells, and not our DFT code's. For those energies the cells weren't relaxed again in our DFT code, which would usually change the energies only slightly. A capture's relaxation and emission peak are more sensitive to that."}, "notes": ["Charges from +1 to −1 were calculated, in a supercell of 78 atoms whose images lie 9.7 Å apart. There, at one mean-value k-point, away from Γ, VASP relaxed twelve defect structures with PBEsol, and then, with r²SCAN, the best at each charge that the defect held. A relaxation stops, often at its first step in the second functional, once it is predicted to gain under 4 meV more in the first or 8 meV in the second, and that gain is counted. One that runs out of steps may have up to 50 meV left. The size correction (after Kumagai and Oba) uses a static permittivity of 58 to 131 by axis. Of three sites it is on the one that is lowest at a charge of +1, by 0.02 and 0.11 eV in PBEsol. Its other charges were started only there, and on another site its levels may differ.", "Where W has a partly filled d or f shell, its levels are less sure, since r²SCAN misplaces such a shell.", "Only the nearest neighbours are listed, so longer bonds may be left out. In such a compound of Ta, HSE06's gap may be too wide as well as too narrow, and the levels' depths err with it. The edges' error also passes into the formation energies of charged states, and of those with a shallow or localised carrier.", "Spin–orbit coupling is left out, though it is strong in the 5d shell of W, so any level or spin that involves that shell is less sure.", "The remaining notes are on the crystal's structure and ground state.", "The gap in r²SCAN is typically 20 to 30% too narrow, by our tests."], "caution": "Some of these results are doubtful; see the notes after them.", "structure": {"cell": {"a": 16.651, "b": 5.541, "c": 9.689, "beta": 125.02}, "sites": [["La", "4i", 0.1681, 0, 0.0008], ["Ta", "4i", 0.0846, 0, 0.2518], ["Ta", "4i", 0.2473, 0, 0.734], ["Ta", "4i", 0.424, 0, 0.26], ["O", "2a", 0, 0, 0], ["O", "2d", 0, 0.5, 0.5], ["O", "4i", 0.1656, 0, 0.4963], ["O", "4i", 0.3248, 0, 0.0004], ["O", "8j", 0.0091, 0.2406, 0.7673], ["O", "8j", 0.165, 0.2412, 0.233], ["O", "8j", 0.1734, 0.2495, 0.7703]], "relaxed_in": "r²SCAN", "starting_structure": "a calculated one from the Materials Project"}, "values": {"host_band_gap_eV": 3.79, "stable_charges": [1, 0], "further_charges_may_be_stable": true, "transition_levels": [{"charges": "+1/0", "above_valence_band_eV": 3.21, "below_conduction_band_eV": 0.58, "kind": "electron localised at the defect"}], "formation_energy_with_fermi_level_at_valence_band_top_eV": {"+1": -2.96, "0": 0.25, "-1": 4.25}, "formation_energy_with_fermi_level_in_mid_gap_eV": -1.06, "growth_for_these_energies": {"favours_the_defect": "most", "chemical_potentials_from_elements_at_0_K_eV": {"W": 0.0, "Ta": -2.95}, "in_equilibrium_with": ["the phases into which the crystal would decompose, in its place", "elemental W", "solid LaTa₇O₁₉ from the Materials Project", "solid LaTaO₄ from the Materials Project", "solid La₇Ta₃W₄O₃₀ from the Materials Project"]}, "unpaired_electrons": {"+1": 0, "0": 1}, "capture_of_a_carrier": {"charge_before": 0, "captures": "hole", "zero_phonon_line_eV": 3.21, "relaxation_energy_eV": 0.8, "mean_phonon_energy_meV": 91, "huang_rhys_factor": 8.8, "classical_barrier_to_nonradiative_capture_eV": 1.79, "emission_peak_if_radiative_eV": 2.4, "emission_width_at_300_K_eV": 0.66}}, "ground_state": {"method": "r²SCAN", "program": "our DFT code", "energy_above_hull_meV_per_atom": 16, "magnetic_order": "none"}, "notes_on_the_results": {"notes": ["Aligned by the mean electrostatic potential, HSE06's valence-band top lies 0.70 eV below r²SCAN's, and its conduction-band bottom 0.26 eV above r²SCAN's, whose gap is 2.83 eV with the supercell's settings. These values leave out spin–orbit coupling, which narrows the ground state's gap by 0.05 eV. Unless it is said below, a deep level stays put while those edges move, so its depth changes by that edge's shift.", "The formation energies and levels are from single points in our DFT code with r²SCAN, at the same k-point, on the structures that VASP relaxed: the perfect cell's and the defect's at charges of +1, 0 and −1, and also as the trapped electron distorts it. The elements' energies are our DFT code's too, as the chemical potentials are. The structures, the spins, the orbitals that decide which states count and the relaxation that follows a capture are VASP's. So are r²SCAN's own gap and band edges above, and the energy by which the perfect crystal traps a carrier, which therefore compares only roughly with the energies here.", "At the level (+1/0) the electron is localised on a single W (one with 6 O neighbours). Its energy is taken from the orbital that it fills, in the distorted cell with that orbital empty, since r²SCAN would spread it out, and moves with the conduction-band bottom from r²SCAN to HSE06. It isn't known whether the defect can turn negative, since no starting structure put a second electron into the first one's distortion.", "At a charge of +1, it has 6 O at 1.81 to 2.08 Å, where Ta had 6 O at 1.89 to 2.12 Å. At a charge of 0 the defect has the localised electron. 61% of its orbital is on one W. The W's 6 bonds to O, of 1.81 to 2.08 Å, change by between −0.01 and +0.08 Å.", "These energies put the crystal 8 meV per atom above its competing phases of other formulas, which is within the functional's error, so it is taken as level with them, which narrows the chemical potentials' range or fixes them.", "Where a closed shell's last filled and first empty orbitals lay close in energy and were at least partly localised, our DFT code relaxed it in r²SCAN both without spin and as a triplet. For the charge of −1, where they lay 0.19 eV apart, the triplet was then relaxed in VASP too, and there it lies 0.10 eV lower than the closed shell, and so takes its place. So the spin at −1 is unsure in r²SCAN. No state with opposed spins and no net moment was sought.", "At a charge of 0 the defect can capture a hole from the valence-band top, which frees 3.21 eV. The atoms then move, by 1.8 amu^½ Å in mass-weighted distance, and give 0.80 eV to phonons, so the emission peaks at 2.40 eV. Of that relaxation, 0.36 eV is the correction for the cell's size, mostly for the ions' polarisation beyond it. The motion and its forces are only those within the cell. By the forces that set off that motion, the phonons' mean energy is 91 meV, and so the Huang–Rhys factor is 8.8. That makes the band 0.64 eV wide at half its height in the cold, and 0.66 eV at 300 K. The two states' parabolas cross 1.8 eV up, which is the classical barrier to capture without light. Any error in HSE06's gap passes into these energies. Stiff modes rule the phonons' mean energy, so the Huang–Rhys factor is a lower bound. This isn't the light of a transition within W's own d or f shells, which wasn't calculated. The hole is taken from its band's edge, though by this method it first traps itself in this crystal, by 0.82 eV, which would lower the zero-phonon line by as much. In our tests in GaN, this method's emission peaks were 0.15 to 0.9 eV too low.", "O₂ is taken as no richer than at 1000 K and 1 bar, and all else is at 0 K. With the Fermi level less than 2.96 eV above the valence-band top its energy is below zero, so it would form until it had pushed the Fermi level back.", "The remaining notes are on the crystal's structure and ground state.", "The crystal lies 16 meV per atom above another structure of this formula, one built by analogy with a form of PrTa₃O₉, in space group P2_1/m.", "Another structure of this formula, a measured one (COD 1540895) in space group Pnma, lies 12 meV per atom below the crystal."]}, "run_times": {"this_property": ["Our DFT code, r²SCAN single point (26 atoms, 36 k-points): 16 s on 4 vCPUs (AMD EPYC).", "Our DFT code, HSE06 single point with band energies (26 atoms, 36 k-points, bands at 4 k-points): 4.8 min on 16 vCPUs (AMD EPYC).", "Our DFT code, r²SCAN single point with band energies (26 atoms, 72 k-points, bands at 4 k-points): 10 s on 16 vCPUs (AMD EPYC).", "Our DFT code, r²SCAN DFPT Γ-point phonons, permittivity and Born charges with their ground state (26 atoms, 36 k-points, further k-points of its own for the field's response): 1.9 min on 16 vCPUs (AMD EPYC).", "Our DFT code, r²SCAN DFPT Γ-point phonons with their ground state (26 atoms, 108 k-points): 2.4 min on 16 vCPUs (AMD EPYC).", "pydefect, finite-size charge corrections, 21 runs: 2 to 5 s each on 4 vCPUs, summing to 54 s.", "Our DFT code, r²SCAN relaxation of a supercell's atoms, to compare its spins, 2 runs (78 atoms, 1 k-point): 70 s (2 steps) and 8.2 min (spin-polarised, 6 steps) on 4 vCPUs (Intel Xeon).", "Our DFT code, r²SCAN single point, 5 runs (78 atoms, 1 k-point): from 21 s to 67 s (spin-polarised, charged cell) on 4 vCPUs (Intel Xeon), summing to 4.0 min.", "Our DFT code, r²SCAN single point with band energies (26 atoms, 72 k-points, bands at 13 k-points): 55 s on 4 vCPUs (Intel Xeon).", "Its runs, timed or not, include those on the perfect crystal, and any on an element, but not those behind its hull of competing phases."]}}